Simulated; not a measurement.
{"formula": "Ti2CSb", "space_group": "R-3m", "property": "plasma frequency and Fermi velocity", "method": {"name": "r²SCAN", "program": "The DFT code and BoltzTraP2 26.3.1", "known_error": "In our tests on 28 metals, its plasma frequencies missed the measured ones by 13% in the median and were mostly too high, most of all in the magnets Fe and FeSn, at 1.7 and 2.6 times the measured."}, "notes": ["BoltzTraP2 interpolated the bands from 319 irreducible k-points. The sums over the Fermi surface are at 300 K, without spin–orbit coupling. The plasma frequency is Drude's, unscreened. All electrons are taken to have one mean free path λ, which isn't calculated. Correlations that make electrons heavier are left out."], "values": {"plasma_frequency_eV": 5.41, "rms_fermi_velocity_1e5_m_per_s": 4.76, "resistivity_times_mean_free_path_1e-16_ohm_m2": 8.71, "lowest_plasma_frequency_eV": 3.52, "highest_plasma_frequency_eV": 6.15, "resistivity_times_mean_free_path_along_best_axis_1e-16_ohm_m2": 6.89, "resistivity_times_mean_free_path_along_worst_axis_1e-16_ohm_m2": 18.5}, "structure": {"cell": {"a": 3.232, "c": 20.157}, "sites": [["Ti", "6c", 0, 0, 0.2807], ["C", "3a", 0, 0, 0], ["Sb", "3b", 0, 0, 0.5]], "relaxed_in": "r²SCAN", "starting_structure": "a calculated one from the Alexandria database"}, "ground_state": {"method": "r²SCAN", "program": "dft", "energy_above_hull_meV_per_atom": 55, "magnetic_order": "none"}, "notes_on_the_results": {"notes": ["The plasma frequency is 6.15 eV in the ab plane and 3.52 along c, with a root mean square of 5.41. On their own k-mesh, these sums have 0.75 states per eV and atom at the Fermi level.", "The resistivity times λ is 6.89 × 10⁻¹⁶ Ω m² in the ab plane and 18.5 along c, with a harmonic mean of 8.71.", "The remaining notes are on the crystal's structure and ground state.", "Another structure of this formula, one from Alexandria in space group P6_3/mmc, lies 47 meV per atom below the crystal."]}, "run_times": {"this_property": ["r²SCAN single point with band energies, 3 runs (4 atoms, 800 k-points): from 7 s (bands at 320 k-points) to 17 s (bands at 319 k-points) on 4 vCPUs, summing to 37 s.", "BoltzTraP2, band interpolation and Boltzmann transport, 2 runs (4 atoms, 4 bands): 7 s (144 irreducible k-points) and 7 s (319 irreducible k-points) on 4 vCPUs (Intel Xeon).", "Together these used 3.4 vCPU-minutes."]}}